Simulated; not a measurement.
{"formula": "Sr4Mn3O10", "space_group": "Cmce", "property": "surface energy and band edges", "of": {"face": "(1 0 0)", "terminations": ["2 O, with 2 O at 0.12 Å and Sr4Mn3O4 at 1.37 Å beneath it as cut", "2 O, with Sr4Mn3O4 at 1.25 Å beneath it as cut"]}, "method": {"name": "r²SCAN+U (U = 1.7 eV on Mn) on a slab", "program": "dft"}, "notes": ["The cut parts a slightly buckled plane of atoms, and a face that ends in the whole plane can have very different values.", "The cut breaks 30.7 Sr–O (2.60 to 2.86 Å) and 2.6 Mn–O (1.85 Å) bonds per nm², for the two new faces together.", "The slab's two sides differ, so its energy and stress are their means, and any pair of numbers is in the order of the terminations.", "With a U, the d or f electrons at a face may have several states, and no other was sought.", "The slab is bare and stoichiometric. A learned potential (PET-OMat) chose its cut.", "The remaining notes are on the crystal's structure and ground state.", "In our tests on oxides, the gap in r²SCAN with a U missed measured ones by 0.5 eV on average, and was about as often too wide as too narrow.", "r²SCAN+U can choose the wrong magnetic order, or give one to a crystal that really has none."], "caution": "Some of these results are doubtful; see the notes after them.", "values": {"mean_surface_energy_J_per_m2": null, "ionisation_energy_eV": null, "electron_affinity_eV": null}, "structure": {"cell": {"a": 5.477, "b": 12.416, "c": 12.588}, "sites": [["Sr", "8f", 0, 0.0319, 0.358], ["Sr", "8f", 0, 0.2389, 0.1144], ["Mn", "4a", 0, 0, 0], ["Mn", "8f", 0, 0.1297, 0.8477], ["O", "8e", 0.25, 0.3825, 0.25], ["O", "8f", 0, 0.0364, 0.1461], ["O", "8f", 0, 0.2258, 0.3457], ["O", "16g", 0.2285, 0.1087, 0.9634]], "relaxed_in": "r²SCAN+U (U = 1.7 eV on Mn)", "starting_structure": "a measured one from the Crystallography Open Database", "slab": {"atoms": 204, "thickness_A": 16.4, "surface_cell": {"a": 12.42, "b": 12.59, "gamma": 90.0}}}, "ground_state": {"method": "r²SCAN+U", "program": "dft", "energy_above_hull_meV_per_atom": 4, "magnetic_order": "antiferromagnetic"}, "notes_on_the_results": {"notes": ["As cut, the slab has an electric field inside, from a polar cut or from charge that passes between its sides, and it wasn't relaxed. Another termination of this face needn't have one. Such a field tilts a slab's levels, and makes its energy depend on its thickness. So its figures are unreliable, and none is given as a value.", "The remaining notes are on the crystal's structure and ground state.", "In rougher runs, whose k-points may differ, another magnetic order lies only 2.2 meV per Mn above the one that is given, and has a gap in r²SCAN+U that is about 0.5 eV narrower."], "on_the_method": {"known_error": "None applies, since it gives no value."}}, "run_times": {"this_property": ["The learned potential PET-OMat, first guess at the structure, which DFT may not use (34 atoms): 13 s on 4 vCPUs (AMD EPYC).", "The learned potential PET-OMat, screening and relaxations of candidate slabs, 5 runs: from 10 s (at most 96 atoms) to 10 min (at most 200 atoms, 10 faces) on 16 vCPUs, summing to 18 min.", "r²SCAN+U relaxation in a fixed cell, 6 runs (spin-polarised, cell with vacuum): from 46 s (34 atoms, 9 k-points, 7 steps) to 7.2 min (204 atoms, 4 k-points, 6 steps) on 16 vCPUs (AMD EPYC), summing to 17 min.", "r²SCAN+U single point, 14 runs (spin-polarised): from 13 s (34 atoms, 32 k-points) to 9.5 min (204 atoms, 4 k-points, cell with vacuum) on 16 vCPUs (AMD EPYC), summing to 35 min.", "r²SCAN+U single point (204 atoms, 25 k-points, spin-polarised, cell with vacuum): 20 min on 32 vCPUs (AMD EPYC).", "r²SCAN+U single point with band energies, 4 runs (spin-polarised): from 16 s (34 atoms, 24 k-points, bands at 1 k-point) to 9.9 min (204 atoms, 4 k-points, bands at 14 k-points, cell with vacuum) on 16 vCPUs (AMD EPYC), summing to 17 min.", "HSE06 single point with band energies (34 atoms, 24 k-points, bands at 1 k-point, spin-polarised): 1.9 min on 16 vCPUs (AMD EPYC).", "HSE06 single point, 3 runs (spin-polarised, cell with vacuum): from 1.7 min (34 atoms, 6 k-points) to 3.9 min (136 atoms, 1 k-point) on 16 vCPUs (AMD EPYC), summing to 9.4 min.", "Together these used 37 vCPU-hours.", "These runs were for 4 cuts of its faces together."]}}